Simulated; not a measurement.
{"formula": "Ca2InRuO6", "space_group": "P2_1/c", "property": "Bader charges", "method": {"name": "r²SCAN, with Bader's analysis of the density", "program": "our DFT code", "known_error": "In our tests on over 100 crystals, our DFT code's and VASP's mean charges of an element differed by 0.01 e in the median, and by about 0.3 e at most, in perchlorates, where our DFT code's match a calculation with all the electrons."}, "notes": ["A Bader charge is not an oxidation state: in a salt it's usually smaller, and in an alloy it also counts how the atoms share the space.", "Our own script averages the atoms' charges, and gives any maximum of the density on a bond between two like atoms of a non-metal or metalloid to those atoms.", "The remaining notes are on the crystal's structure and ground state.", "r²SCAN can choose the wrong magnetic order, or give one to a crystal that really has none."], "caution": "The crystal's structure or ground state is in some doubt; see the notes after the results.", "structure": {"cell": {"a": 5.462, "b": 5.677, "c": 9.534, "beta": 124.8}, "sites": [["Ca", "4e", 0.2644, 0.0587, 0.7486], ["In", "2a", 0, 0, 0], ["Ru", "2d", 0.5, 0, 0.5], ["O", "4e", 0.1575, 0.039, 0.2628], ["O", "4e", 0.2611, 0.6884, 0.0516], ["O", "4e", 0.3756, 0.2138, 0.0585]], "relaxed_in": "r²SCAN", "starting_structure": "a calculated one from the Alexandria database"}, "values": {"mean_charges_e": {"Ca": 1.6, "In": 1.97, "Ru": 2.14, "O": -1.22}, "mean_basin_volumes_Å3": {"Ca": 11.5, "In": 11.2, "Ru": 9.7, "O": 12.9}}, "ground_state": {"method": "r²SCAN", "program": "our DFT code", "energy_above_hull_meV_per_atom": 0, "magnetic_order": "antiferromagnetic"}, "notes_on_the_results": {"notes": ["The remaining notes are on the crystal's structure and ground state.", "Without a U, the gap in r²SCAN of a compound with moments on an open d shell can be several times too narrow.", "The ground state leaves out spin–orbit coupling, which is strong on Ru, and can change or remove the moments, and with them the order and any gap."]}, "run_times": {"this_property": ["Our DFT code, r²SCAN single point with Bader charges (40 atoms, 96 k-points, spin-polarised): 78 s on 16 vCPUs (AMD EPYC)."]}}